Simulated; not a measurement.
{"formula": "BaScBS4", "space_group": "P2_1/m", "property": "electronic permittivity and Born charges", "method": {"name": "HSE06 perturbation theory, with the ions held, on the structure from r²SCAN", "program": "dft", "known_error": "In our tests of HSE06 on 19 crystals without moments, the electronic permittivity was typically 2% from the measured one, and at worst 35% too low."}, "notes": ["The indices and the reflectance, at normal incidence, hold well below the gap and above the vibrations, and the polarisability is by Clausius and Mossotti's relation. A single permittivity is a mean over directions, and the single index and the reflectance follow from the mean electronic permittivity. The principal indices are listed lowest first, and the birefringence is their spread.", "Tensors have x along a and y in the plane of a and b, and a Born tensor is that of the atom at its site's listed position, with a row for each direction of the field. An element's sites are numbered in the structure's order.", "The remaining notes are on the crystal's structure and ground state.", "The gap in r²SCAN is typically 20 to 30% too narrow, by our tests."], "caution": "Some of these results are doubtful; see the notes after them.", "values": {"electronic_permittivity": 5.59, "refractive_index": 2.37, "principal_refractive_indices": [2.292, 2.378, 2.424], "birefringence": 0.132, "reflectance_below_the_gap": 0.165, "electronic_polarisability_Å3_per_formula_unit": 21.3, "electronic_permittivity_tensor": [[5.83, 0, -0.16], [0, 5.65, 0], [-0.16, 0, 5.3]], "born_charges_e": [{"site": "Ba", "mean": 3.02, "tensor": [[2.48, 0, -0.13], [0, 2.62, 0], [-0.19, 0, 3.97]]}, {"site": "Sc", "mean": 3.58, "tensor": [[4.45, 0, -0.32], [0, 3.61, 0], [-0.06, 0, 2.67]]}, {"site": "B", "mean": 1.59, "tensor": [[1.96, 0, 0.09], [0, 1.48, 0], [-0.24, 0, 1.31]]}, {"site": "S1", "mean": -2.15, "tensor": [[-2.52, 0, 0.22], [0, -1.61, 0], [0.32, 0, -2.33]]}, {"site": "S2", "mean": -2.11, "tensor": [[-2.4, 0, -0.23], [0, -1.82, 0], [-0.21, 0, -2.12]]}, {"site": "S3", "mean": -1.96, "tensor": [[-1.99, -0.17, 0.18], [-0.22, -2.15, -0.19], [0.19, -0.1, -1.76]]}]}, "structure": {"cell": {"a": 5.956, "b": 6.379, "c": 8.199, "beta": 108.58}, "sites": [["Ba", "2e", 0.231, 0.25, 0.4304], ["Sc", "2e", 0.2708, 0.25, 0.9481], ["B", "2e", 0.7139, 0.25, 0.8279], ["S", "2e", 0.8978, 0.25, 0.6677], ["S", "2e", 0.9214, 0.25, 0.0593], ["S", "4f", 0.4953, 0.5096, 0.2091]], "relaxed_in": "r²SCAN", "starting_structure": "a calculated one from the Alexandria database"}, "ground_state": {"method": "r²SCAN", "program": "dft", "energy_above_hull_meV_per_atom": 73, "magnetic_order": "none"}, "notes_on_the_results": {"notes": ["Those differ slightly, which adds to the error of any difference between the runs, and can by itself fail a check.", "The field's k-mesh was a little too coarse. So HSE06's response is corrected by two thirds of the change that r²SCAN shows from that mesh to a converged one, since HSE06's electronic permittivity changed by about that share in our tests. Uncorrected, the mean electronic permittivity is 5.48.", "The structure's stability wasn't tested in HSE06. In r²SCAN a vibration at Γ is imaginary, at 100i cm⁻¹."]}, "run_times": {"this_property": ["HSE06 single point (14 atoms, 16 k-points): 23 s on 16 vCPUs (Intel Xeon).", "HSE06 DFPT permittivity and Born charges with their ground state (14 atoms, 16 k-points): 12 min on 16 vCPUs (Intel Xeon).", "r²SCAN DFPT permittivity and Born charges with their ground state (14 atoms, 16 k-points): 41 s on 16 vCPUs (Intel Xeon).", "r²SCAN DFPT permittivity and Born charges with their ground state (14 atoms, 60 k-points, further k-points of its own for the field's response): 35 s on 16 vCPUs (Intel Xeon).", "Together these used 3.7 vCPU-hours."]}}